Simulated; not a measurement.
{"what": "The passage of one Ti atom through monolayer 1H-MoSe₂ with two Se vacancies, one in each face and as close as they can be.", "series": ["Metals through monolayer 1H-MoSe₂ with two Se vacancies, one in each face and as close as they can be (the metal changes)", "Ti through openings in monolayer 1H-MoSe₂ (the opening changes)", "Ti through sheets with two chalcogen vacancies, one in each face and as close as they can be (the sheet changes)"], "method": "Plane-wave PAW DFT in our DFT code, with a smooth cutoff about 450 eV, Gaussian smearing of 0.01 eV, a dipole correction and a search for lower electronic states at each minimum and top. Structures, and every value that names no other method, are from r²SCAN+rVV10 on Γ alone, at its own lattice constant. The values of HSE06+rVV10, rev-vdW-DF2, RPBE are single points at those structures, and not their own minima or saddles. HSE06's rVV10 has our DFT code's own fitted damping. RPBE has no dispersion. Each value under energies includes the change that r²SCAN+rVV10 gave on a Γ-centred 3×3 k-mesh. The periodic cell is neutral, with one guest, and the sheet free-standing, with no substrate, metal film or field. Energies are static, with no zero-point or thermal terms, and with collinear spin and no spin–orbit coupling.", "search": "The learned potential PET-MAD-S 1.6 proposed the structures: it dropped the atom on up to ten spots of each face (or of one, where they're alike) and put it at 16 random places in the sheet, all within 2.5 Å of the defect's middle, and relaxed 13 ways through, of which 3 had their minima relaxed in DFT. The minima and tops given here were then relaxed in r²SCAN+rVV10, with every atom free and the cell fixed, the tops by a climbing elastic band. The atom was also dropped into the widest channel in r²SCAN+rVV10 itself. The path is the lowest over all those hops, which may be joined through copies by symmetry. Hops that looked far lower than the highest weren't climbed. No path was tried on which the atom stays behind in place of one of the sheet's, so a lower route may exist.", "lab_check": "The barriers are unchecked, as we found no measured one for a metal's passage through a known opening. Against related measurements, mostly on supported sheets or bulk crystals, r²SCAN+rVV10 missed two of our marks. Taking a top under the free atom's energy plus 0.3 eV as passable, it gave 4 of 5 reported outcomes (3 of them inferred with DFT's help), but not the only one that was blocked, Au at bilayer silica. For K on graphene it gave a binding 46% (0.46 eV) stronger, and a height just over 7% lower, than those on graphite, against marks of 25% and 7%. It met our marks on 6 bond lengths in graphene's holes (1.2% off on average; 4 are EXAFS fits of N-doped carbon powders) and on adatoms' sites and magnetism (5 of 6 right, but not Co's site).", "known_errors": "The search can miss a lower path or minimum. A second one, with other random starts and twice the effort, moved 5 of 58 random cases' barriers by over 0.1 eV: one down by 0.4 eV (53%), and four up by 8 to 14%. Another learned potential led DFT to a barrier over 0.1 eV lower in 2 of 27 (by 4 to 5%), and to such a deeper minimum in 1 of 28 (by 7% of its binding). Cells about twice as large moved 10 barriers by 0.05 eV on average (1.5% of their mean, but 45% of the smallest), and their binding energies by up to 7%, though the cases that depend most on the k-mesh weren't among them. In 4 cases VASP, on the same structures, differed by up to 0.02 eV in the barrier (at most 8%) and up to 0.13 eV in the binding energy (29% of that one).", "definitions": "A minimum counts if the guest has pulled none of the sheet's atoms from its place and lies within 3.3 Å of the defect's axis, or else only where no other was found. A landing is the lowest such one that an atom dropped from that side relaxed into, which can lie within the sheet, or at which the proposed paths stopped at over 2.2 Å from the middle on that side, if the way from there has the same top. A barrier is the path's top over that landing, so it leaves out the energy to get away again afterwards. The binding energy is the free atom's and the empty sheet's, less that of the deepest minimum that counts, which needn't lie on the path. A height is over the sheet's middle plane, as that lies about the atom. The solid metal is hcp Ti.", "empty_sheet": {"cell": "Mo27Se52", "unstrained_lattice_constant_A": 3.304, "faces_are_alike": true, "widest_straight_channel_radius_to_the_nuclei_A": 1.78, "cell_moment_muB": {"r²SCAN+rVV10": 0.0, "HSE06+rVV10": 0.0, "rev-vdW-DF2": 0.0, "RPBE": 0.0}, "highest_filled_and_lowest_empty_level_from_the_upper_vacuum_eV": {"r²SCAN+rVV10": [-5.6, -4.43], "HSE06+rVV10": [-5.84, -4.25]}, "about": "This is the lowest form that was found from starts near the plain cut. One whose atoms have hopped to other sites could be lower.", "largest_move_as_the_opening_relaxed_A": 0.28}, "free_atom_moment_muB": {"r²SCAN+rVV10": 4.0, "HSE06+rVV10": 2.0, "rev-vdW-DF2": 3.47, "RPBE": 3.67}, "outcome": "In r²SCAN+rVV10 the opening holds the atom 2.8 eV more tightly than the perfect sheet does, so getting away costs more than passing.", "energies": {"barrier_from_above_eV": {"r²SCAN+rVV10": 2.23, "HSE06+rVV10": 2.28, "rev-vdW-DF2": 2.17, "RPBE": 2.27}, "binding_energy_eV": {"r²SCAN+rVV10": 4.73, "HSE06+rVV10": 4.74, "rev-vdW-DF2": 5.13, "RPBE": 4.37}, "top_over_the_free_atom_eV": {"r²SCAN+rVV10": -2.5, "HSE06+rVV10": -2.46, "rev-vdW-DF2": -2.96, "RPBE": -2.1}, "deepest_minimum_over_the_solid_metal_eV": {"r²SCAN+rVV10": 0.15}, "top_over_the_solid_metal_eV": {"r²SCAN+rVV10": 2.37}, "deepest_minimum_over_an_adatom_on_the_perfect_sheet_eV": {"r²SCAN+rVV10": -2.75, "HSE06+rVV10": -2.89, "rev-vdW-DF2": -2.96, "RPBE": -2.78}, "top_over_an_adatom_on_the_perfect_sheet_eV": {"r²SCAN+rVV10": -0.52, "HSE06+rVV10": -0.6, "rev-vdW-DF2": -0.79, "RPBE": -0.51}}, "agreement": {"barrier_from_above": "The 4 functionals span 0.11 eV (5% of r²SCAN+rVV10's value), and agree on the sign.", "binding_energy": "The 4 functionals span 0.76 eV (16% of r²SCAN+rVV10's value), and agree on the sign.", "top_over_the_free_atom": "The 4 functionals span 0.86 eV (34% of r²SCAN+rVV10's value), and agree on the sign."}, "rates": {"about": "log₁₀ of the passages a second of an atom at the upper landing, by Arrhenius's law with an assumed, and not calculated, attempt frequency of 10¹³ per second. It leaves out getting away on the far side, and the atom's leaving by easier ways.", "at_100_C": {"r²SCAN+rVV10": -17.1, "HSE06+rVV10": -17.8, "rev-vdW-DF2": -16.3, "RPBE": -17.7, "spread_in_decades": 1.5}, "at_400_C": {"r²SCAN+rVV10": -3.7, "HSE06+rVV10": -4.1, "rev-vdW-DF2": -3.2, "RPBE": -4.0, "spread_in_decades": 0.8}}, "landing_from_above": {"height_A": 1.79, "nearest_neighbours_A": {"Mo": [2.53, 2.53, 2.53]}, "guest_hirshfeld_moment_muB": 0.0, "guest_bader_charge_e": 1.12, "largest_move_of_a_sheet_atom_A": 0.14, "cell_moment_muB": {"r²SCAN+rVV10": 0.0, "HSE06+rVV10": 0.0, "rev-vdW-DF2": 0.0, "RPBE": 0.0}, "highest_filled_and_lowest_empty_level_from_the_upper_vacuum_eV": {"r²SCAN+rVV10": [-5.19, -4.13], "HSE06+rVV10": [-5.51, -3.92]}}, "top_of_the_path": {"height_A": 0.68, "nearest_neighbours_A": {"Se": [2.31, 2.43, 2.48], "Mo": [2.32, 2.75, 2.81, 3.15]}, "guest_hirshfeld_moment_muB": 0.0, "guest_bader_charge_e": 1.33, "sheet_bonds_opened": ["Mo–Mo from 2.82 to 3.40 Å", "Mo–Se from 2.53 to 4.59 Å", "Mo–Se from 2.53 to 3.12 Å"], "largest_move_of_a_sheet_atom_A": 1.07, "cell_moment_muB": {"r²SCAN+rVV10": 0.0, "HSE06+rVV10": 0.0, "rev-vdW-DF2": 0.0, "RPBE": 0.0}, "highest_filled_and_lowest_empty_level_from_the_upper_vacuum_eV": {"r²SCAN+rVV10": [-5.27, -4.51], "HSE06+rVV10": [-5.53, -4.35]}, "energy_of_bending_the_sheet_alone_eV": 4.88}, "path": {"about": "From above to below, in r²SCAN+rVV10, without the finer mesh. Energies count from the landing from above, and the images' include the smearing's entropy.", "steps": [{"minimum_eV": 0.0, "height_A": 1.79, "nearest_neighbours_A": {"Mo": [2.53, 2.53, 2.53]}}, {"hop": "climbed", "top_eV": 2.2, "images_height_A": [1.79, 1.86, 1.61, 1.18, 1.21, 0.68, 0.13, -0.06, 0.0], "images_eV": [0.0, 0.78, 1.41, 1.42, 1.63, 2.2, 1.99, 2.06, 1.94], "images_cell_moment_muB": [0.0, 0.0, 0.0, 0.0, 0.0, 0.0, 0.0, 0.0, 0.0], "its_dips_relaxed": [{"minimum_eV": 1.98, "height_A": 0.06, "nearest_neighbours_A": {"Mo": [2.27, 2.73, 2.81, 3.11, 3.27], "Se": [2.36, 2.36, 2.6, 2.79]}}]}, {"minimum_eV": 1.94, "height_A": -0.0, "nearest_neighbours_A": {"Se": [2.37, 2.37, 2.65, 2.65], "Mo": [2.53, 2.74, 2.84, 3.08]}}, {"hop": "a copy of another by symmetry", "top_eV": 2.2, "images_height_A": [-0.0, 0.06, -0.13, -0.68, -1.21, -1.18, -1.61, -1.86, -1.79], "images_eV": [1.94, 2.06, 1.99, 2.2, 1.63, 1.42, 1.41, 0.78, 0.0], "images_cell_moment_muB": [0.0, 0.0, 0.0, 0.0, 0.0, 0.0, 0.0, 0.0, 0.0], "its_dips_relaxed": [{"minimum_eV": 1.98, "height_A": -0.06, "nearest_neighbours_A": {"Mo": [2.27, 2.73, 2.81, 3.11, 3.27], "Se": [2.36, 2.36, 2.6, 2.79]}}]}, {"minimum_eV": 0.0, "height_A": -1.79, "nearest_neighbours_A": {"Mo": [2.53, 2.53, 2.53]}}], "crosses_this_far_from_the_axis_A": 2.6, "higher_paths_tops_eV": [2.37, 2.42]}, "structures": {"about": "Cartesian positions in Å, from r²SCAN+rVV10, of the guest and of 24 of the sheet's atoms about its way.", "cell": [[14.866, 8.583, 0.0], [-14.866, 8.583, 0.0], [0.0, 0.0, 17.0]], "empty": ["Mo 3.24 -1.87 0.00", "Mo 1.41 0.81 0.00", "Se 3.15 0.02 1.65", "Se 3.15 0.02 -1.65", "Se -4.94 2.85 1.66", "Se -4.94 2.85 -1.66", "Mo -1.41 0.81 0.00", "Mo -3.28 3.76 0.00", "Se -1.59 2.72 1.65", "Se -1.59 2.72 -1.65", "Mo 0.00 3.74 0.00", "Se 1.59 2.72 1.65", "Se 1.59 2.72 -1.65", "Se 0.00 5.68 1.65", "Se 0.00 5.68 -1.65", "Mo -3.24 -1.87 0.00", "Se -1.56 -2.74 1.65", "Se -1.56 -2.74 -1.65", "Mo 0.00 -1.63 0.00", "Se 1.56 -2.74 1.65", "Se 1.56 -2.74 -1.65", "Mo -4.89 0.96 0.00", "Se -3.15 0.02 1.65", "Se -3.15 0.02 -1.65"], "landing_from_above": ["Ti 0.00 0.00 1.77", "Mo 3.27 -1.89 -0.01", "Mo 1.52 0.88 -0.05", "Se 3.17 0.01 1.66", "Se 3.24 -0.02 -1.69", "Se -4.93 2.85 1.65", "Se -4.94 2.85 -1.65", "Mo -1.52 0.88 -0.05", "Mo -3.27 3.77 0.00", "Se -1.59 2.74 1.65", "Se -1.60 2.81 -1.69", "Mo 0.00 3.77 -0.01", "Se 1.59 2.75 1.65", "Se 1.60 2.81 -1.69", "Se 0.00 5.69 1.65", "Se 0.00 5.71 -1.65", "Mo -3.27 -1.89 -0.01", "Se -1.58 -2.75 1.65", "Se -1.64 -2.79 -1.69", "Mo 0.00 -1.76 -0.05", "Se 1.58 -2.75 1.66", "Se 1.64 -2.79 -1.69", "Mo -4.90 0.95 0.00", "Se -3.17 0.00 1.65", "Se -3.24 -0.02 -1.69"], "top_of_the_path": ["Ti -1.58 1.84 0.77", "Mo 3.20 -1.91 -0.04", "Mo 1.37 0.99 0.11", "Se 3.10 -0.01 1.64", "Se 3.04 0.08 -1.59", "Se -4.97 2.84 1.72", "Se -4.87 2.92 -1.56", "Mo -1.07 -0.03 -0.50", "Mo -3.33 3.96 0.18", "Se -1.66 3.55 2.33", "Se -1.61 2.91 -1.41", "Mo 0.04 3.99 0.23", "Se 1.63 2.84 1.80", "Se 1.53 2.87 -1.52", "Se 0.07 5.95 1.77", "Se 0.01 5.76 -1.56", "Mo -3.25 -2.05 -0.16", "Se -1.63 -2.96 1.56", "Se -1.65 -3.03 -1.86", "Mo -0.05 -2.08 -0.17", "Se 1.57 -2.88 1.60", "Se 1.66 -2.90 -1.79", "Mo -4.81 0.97 0.00", "Se -2.93 -0.12 1.47", "Se -3.24 -0.11 -1.84"]}, "run_times": ["relaxation with r²SCAN+rVV10 in our DFT code (3 atoms): 7 s on 8 vCPUs (AMD EPYC).", "starting structures, relaxed by the learned potential PET-MAD-S 1.6 (79 atoms): 41 s on 4 vCPUs (AMD EPYC).", "r²SCAN+rVV10 relaxations in our DFT code, with searches for lower electronic states, 25 runs (79 to 80 atoms): 153 to 1,466 s each on 16 vCPUs (AMD EPYC).", "a search for resting places and paths, by the learned potential PET-MAD-S 1.6 (80 atoms): 2,380 s on 8 vCPUs (AMD EPYC).", "r²SCAN+rVV10 climbing elastic band in our DFT code, with a search for lower electronic states at its top, 9 runs (80 atoms): 982 to 5,324 s each on 16 vCPUs (AMD EPYC, Intel Xeon).", "single points in our DFT code, with searches for lower electronic states, by r²SCAN+rVV10, rev-vdW-DF2, RPBE, 4 runs (1 to 80 atoms): 459 to 1,096 s each on 16 vCPUs (AMD EPYC).", "HSE06+rVV10 single point in our DFT code, started from r²SCAN+rVV10's, with searches for lower electronic states, 3 runs (79 to 80 atoms): 49 to 91 s each on one H200.", "single points in our DFT code, with searches for lower electronic states, by r²SCAN+rVV10 (79 atoms): 792 s on 16 vCPUs (AMD EPYC).", "HSE06+rVV10 single point in our DFT code, started from r²SCAN+rVV10's, with searches for lower electronic states (1 atoms): 15 s on one H100.", "r²SCAN+rVV10 single points of the free atom in our DFT code, from 2 starts of its spin, with searches for lower electronic states (1 atoms): 104 s on 8 vCPUs (AMD EPYC).", "rev-vdW-DF2 single points of the free atom in our DFT code, from 2 starts of its spin, with searches for lower electronic states (1 atoms): 72 s on 8 vCPUs (AMD EPYC).", "RPBE single points of the free atom in our DFT code, from 2 starts of its spin, with searches for lower electronic states (1 atoms): 42 s on 8 vCPUs (AMD EPYC).", "HSE06+rVV10 single points of the free atom in our DFT code, from 2 starts of its spin, with searches for lower electronic states (1 atoms): 213 s on 8 vCPUs (AMD EPYC).", "r²SCAN+rVV10 relaxation of the solid metal in our DFT code (2 atoms): 10 s on 8 vCPUs (AMD EPYC)."]}